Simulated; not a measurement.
{"formula": "RhPt3Zn4", "space_group": "P4/mmm", "property": "Bader charges", "method": {"name": "r²SCAN, with Bader's analysis of the density", "program": "our DFT code", "known_error": "In our tests on over 100 crystals, our DFT code's and VASP's mean charges of an element differed by 0.01 e in the median, and by about 0.3 e at most, in perchlorates, where our DFT code's match a calculation with all the electrons."}, "notes": ["Sites are numbered by element in the order of the structure's list, and are given only where an element's atoms differ by 0.05 e or more.", "A Bader charge is not an oxidation state: in a salt it's usually smaller, and in an alloy it also counts how the atoms share the space.", "Our own script averages the atoms' charges, and gives any maximum of the density on a bond between two like atoms of a non-metal or metalloid to those atoms.", "Electrons between the atoms, as in an electride, count as an atom's unless the density has a maximum there.", "The values leave out spin–orbit coupling."], "values": {"mean_charges_e": {"Rh": -0.4, "Pt": -0.71, "Zn": 0.63}, "charges_of_unlike_sites_e": {"Pt1": -0.73, "Pt2": -0.78, "Pt3": -0.64}, "mean_basin_volumes_Å3": {"Rh": 16.1, "Pt": 18.3, "Zn": 10.0}}, "structure": {"cell": {"a": 4.284, "c": 6.039}, "sites": [["Rh", "1a", 0, 0, 0], ["Pt", "1b", 0, 0, 0.5], ["Pt", "1c", 0.5, 0.5, 0], ["Pt", "1d", 0.5, 0.5, 0.5], ["Zn", "4i", 0, 0.5, 0.2457]], "relaxed_in": "r²SCAN", "starting_structure": "a calculated one from the Alexandria database"}, "ground_state": {"method": "r²SCAN", "program": "our DFT code", "energy_above_hull_meV_per_atom": 14, "magnetic_order": "none"}, "run_times": {"this_property": ["Our DFT code, r²SCAN single point with Bader charges (8 atoms, 768 k-points): 28 s on 4 vCPUs (AMD EPYC)."]}}